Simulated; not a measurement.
{"title": "Ligand's decomposition on a metal, on bare Pt(111): first OMe is adsorbed alone; and in this step it breaks at its C–H bond", "sort": "ligand's decomposition on a metal", "process": "Steps of this sort occur in chemical vapour and atomic layer deposition. These molecules and this surface are one of many combinations that were calculated for comparison, and need not be a working process.", "equation": "OMe* → H₂C=O* + H*", "notation": "A star marks what is bound to the surface.", "surface": "bare Pt(111), carrying the product of MeOH → OMe* + H", "molecules": ["MeOH, methanol"], "series": [{"series": "on several surfaces: first OMe is adsorbed alone; and in this step it breaks at its C–H bond", "what_changes": "the surface", "here": "bare Pt(111)"}, {"series": "on bare Pt(111): first L is adsorbed alone; and in this step it breaks at its C–H bond", "what_changes": "the ligand L", "here": "OMe"}], "method": {"slab": "The slab was cut from the bulk crystal, with 4 atomic layers. The lowest 2 are held at the bulk's places. The cell has r²SCAN+rVV10's own lattice constants. For this record DFT relaxed all but the 32 held atoms of the slab's 69 (Pt₆₄CH₃O), in a periodic cell of 11.10 by 11.10 Å at 120° (1.07 nm²) that is 22.5 Å high.", "dft": "Plane-wave PAW DFT in our DFT code, with a cutoff of 570 eV (around which the plane waves fade out), a 3×3 mesh of k-points centred on Γ, Gaussian smearing of 0.2 eV and a dipole correction. Structures were converged on r²SCAN+rVV10's own forces, to 0.03 eV/Å unless a doubt says otherwise, by our optimiser, in which a learned potential only chooses the next point. Each energy is then a single point with a search for lower electronic states, magnetic ones included. The values in rev-vdW-DF2 and RPBE are such single points on r²SCAN+rVV10's structures, and not those methods' own minima or saddles. RPBE has no dispersion term, so can put a state that dispersion binds, as it does a large adsorbed molecule, far too high.", "search": "Paths were searched with the potential PET-MAD (PET-MAD-S 1.6, learned from r²SCAN without spin), with D3(BJ) added. From 9 choices of reacting atoms it relaxed 195 poses with the bonds half made, tried to climb from 7 of them to saddles, and drove the bonds from 20 other starts, and found 24 paths, repeats included. The choices were of these sorts: with the ligand's H brought to a Pt atom bonded to one O and nine Pt; with the ligand's H brought to a Pt atom bonded to nine Pt. A second learned potential made 133 further searches for saddles. 9 of the lowest paths were then tried in DFT. The record gives one that runs downhill from the gas if there is one, and otherwise the lowest, preferring those without side reactions. Each saddle has a negative curvature in DFT, and was followed down on both sides. A lower path, or another reaction altogether, may exist.", "zero_point_terms": "They are harmonic, from the vibrations of 8 atoms at and around the reacting bonds, with all the others held. Each is for r²SCAN+rVV10's own states, and needn't suit a method whose value is between others.", "warnings": "The optimiser's points go through the program's interface for dynamics, which can warn of a trajectory's energy whenever the search jumps to an unrelated structure. A real change of electronic state at a given structure shows against its single point, and is then listed as a doubt."}, "known_errors": ["This sort of step passed our check against measurements. Against 3 measured barriers to breaking a C–H bond of an alkyl or of formate, on Cu and Al, with zero-point terms added, r²SCAN+rVV10 was off by 0.17 eV on average (16% of their mean size), and too low in each. On the same structures the error was 0.20 eV (19%) in rev-vdW-DF2, 0.23 eV (22%) in RPBE. Of 2 differences over 0.3 eV between those cases, r²SCAN+rVV10 had the right sign in 2, and was off by 0.21 eV (30%) on average. One reference rests on a desorption peak with an assumed prefactor, and no other bond or metal was checked.", "In 97 random steps of this kind, searched with one potential, a second search with twice the tries found a path more than 0.1 eV lower, or one with no barrier, in 16, where barriers averaged 0.9 eV. Three slower ones hadn't ended, and neither search can find a mechanism that wasn't among its routes.", "On our structures, mostly of non-metals, VASP's single points repeated 133 of r²SCAN+rVV10's barriers to 0.008 eV on average (1% of their mean size), and 159 reaction energies to 0.012 eV (1%). A finer k-mesh moved such values by under 0.01 eV on average (under 1%), and by 0.17 eV at most.", "Energies are electronic ones, extrapolated to no smearing, with no zero-point, thermal or entropy terms and no spin–orbit coupling. They hold for this slab and coverage, and the slab's size wasn't varied for this case."], "doubts": ["Some of these results are doubtful; see the notes after them."], "reacting_bonds": {"site_and_mechanism": "with the ligand's H brought to a Pt atom bonded to one O and nine Pt", "bonds_to_break": ["C65–H69"], "pairs_that_the_search_drew_together": ["H69–Pt60"], "bonds_free_to_break_or_stay": ["O66–Pt57", "O66–Pt60", "O66–Pt61"]}, "outcome": "One saddle was found on the path.", "values": [{"quantity": "barrier", "definition": "The energy of the saddle less that of the surface before the step. The path itself starts 0.08 eV above the latter, and no barrier between those two was calculated.", "eV": {"r²SCAN+rVV10": 0.26, "rev-vdW-DF2": 0.15, "RPBE": 0.04}, "agreement": "The slab's 2 methods with dispersion span 0.11 eV, or 42% of r²SCAN+rVV10's value.", "zero_point_term_to_add_eV": {"r²SCAN+rVV10": -0.18}}, {"quantity": "reverse barrier", "definition": "The energy of the saddle less that of the path's end.", "eV": {"r²SCAN+rVV10": 0.34, "rev-vdW-DF2": 0.34, "RPBE": 0.44}, "agreement": "The slab's 2 methods with dispersion span 0.00 eV, or 0% of r²SCAN+rVV10's value.", "zero_point_term_to_add_eV": {"r²SCAN+rVV10": -0.01}}, {"quantity": "reaction energy", "definition": "The energy of the path's end less that of the surface before the step. It's negative where the step releases energy. The product is the minimum in which this path ends, and may not be the lowest.", "eV": {"r²SCAN+rVV10": -0.08, "rev-vdW-DF2": -0.19, "RPBE": -0.4}, "agreement": "The slab's 2 methods with dispersion agree on the sign, and span 0.11 eV. RPBE, without dispersion, has the same sign as r²SCAN+rVV10.", "zero_point_term_to_add_eV": {"r²SCAN+rVV10": -0.17}}, {"quantity": "reaction energy to the lowest product found", "definition": "The same equation's energy, to the lowest product of a separate search over sites and conformers, which a learned potential proposed and DFT relaxed. No path to that product was calculated. This case's series take this value. Its route or site, before it relaxed: with the ligand's H brought to a Pt atom bonded to one O and nine Pt. In it C65 is bonded to H68, H69, O66 and Pt61; O66 is bonded to C65, Pt60 and Pt57; H67 is bonded to Pt54, Pt49 and Pt50. It's the lower of the two in r²SCAN+rVV10, but in RPBE the product of the plain reaction energy lies lower.", "eV": {"r²SCAN+rVV10": -0.41, "rev-vdW-DF2": -0.37, "RPBE": -0.32}, "agreement": "The slab's 2 methods with dispersion agree on the sign, and span 0.04 eV, or 10% of r²SCAN+rVV10's value. RPBE, without dispersion, has the same sign as r²SCAN+rVV10."}], "rate_constants": {"about": "log₁₀ of rates in s⁻¹ over one saddle at one site, by harmonic transition-state theory. Each takes its method's energies, and r²SCAN+rVV10's quantum vibrations of the atoms that the zero-point terms cover, with those under 50 cm⁻¹ raised to that. The spread is that of the methods with dispersion. It isn't the whole error, since tunnelling, other paths, anharmonic motion and the other atoms' entropy are left out. None is given where a barrier is too low for the theory, or from a molecule that the method binds by under 3kT. They haven't been checked against measurements, and aren't rates of growth or etching.", "tables": [{"of": "From the surface before the step over the saddle.", "rates": [{"celsius": 100, "log10_per_second": {"r²SCAN+rVV10": 11.7, "rev-vdW-DF2": null, "RPBE": null}}, {"celsius": 200, "log10_per_second": {"r²SCAN+rVV10": 12.0, "rev-vdW-DF2": null, "RPBE": null}}]}, {"of": "Backwards from the path's end over the saddle.", "rates": [{"celsius": 100, "log10_per_second": {"r²SCAN+rVV10": 7.2, "rev-vdW-DF2": 7.2, "RPBE": 5.9}, "spread_in_decades": 0.0}, {"celsius": 200, "log10_per_second": {"r²SCAN+rVV10": 8.1, "rev-vdW-DF2": 8.0, "RPBE": 7.0}, "spread_in_decades": 0.1}, {"celsius": 300, "log10_per_second": {"r²SCAN+rVV10": 8.6, "rev-vdW-DF2": 8.6, "RPBE": 7.8}, "spread_in_decades": 0.0}, {"celsius": 400, "log10_per_second": {"r²SCAN+rVV10": 9.0, "rev-vdW-DF2": 9.0, "RPBE": 8.3}, "spread_in_decades": 0.0}]}]}, "states": {"about": "All of these are r²SCAN+rVV10's, unless a key names another method. An atom's number is its place in the cell, and a bonded neighbour is any atom within about 1.3 times the sum of the covalent radii, which at a saddle can be a mere contact. Energies count from the surface before the step, with any arriving gas far away. An imaginary wavenumber is from DFT's curvature along a direction that the optimiser's model gave, so its size is a lower limit. Stiff vibrations are the harmonic ones above 1300 cm⁻¹, of the atoms around the reacting bonds alone. A d band's centre is taken from 10 eV below the Fermi level to 5 eV above. The dipole is the whole cell's, and is positive where its positive end is on top.", "in_order": [{"state": "the surface before the step", "is": "a minimum", "energy_eV": 0.0, "lengths_Å": {"C65–H69": 1.09, "H69–Pt60": 3.43, "O66–Pt57": 2.17, "O66–Pt60": 2.17, "O66–Pt61": 2.17}, "stiff_vibrations_per_cm": [1441, 1468, 1469, 3011, 3106, 3108], "bonded_neighbours_Å": {"Pt57": "O66 2.17, 9 Pt at 2.65 to 3.03", "Pt60": "O66 2.17, 9 Pt at 2.65 to 3.03", "Pt61": "O66 2.17, 9 Pt at 2.65 to 3.03", "C65": "H68 1.09, H69 1.09, H67 1.09, O66 1.43", "O66": "C65 1.43, Pt61 2.17, Pt57 2.17, Pt60 2.17", "H69": "C65 1.09"}, "bader_charges_e": {"Pt57": 0.12, "Pt60": 0.12, "Pt61": 0.12, "C65": 0.5, "O66": -1.0, "H69": 0.04}, "work_function_eV": 5.15, "d_band_centres_from_the_fermi_level_eV": {"Pt57": -2.67, "Pt60": -2.67, "Pt61": -2.67}, "dipole_e_Å": 0.38}, {"state": "the path's start", "is": "a minimum", "energy_eV": 0.08, "lengths_Å": {"C65–H69": 1.11, "H69–Pt60": 2.63, "O66–Pt57": 1.97, "O66–Pt60": 3.52, "O66–Pt61": 3.49}}, {"state": "the saddle", "is": "a saddle", "energy_eV": 0.26, "lengths_Å": {"C65–H69": 1.54, "H69–Pt60": 1.64, "O66–Pt57": 2.08, "O66–Pt60": 3.2, "O66–Pt61": 3.28}, "imaginary_wavenumber_per_cm": 600, "stiff_vibrations_per_cm": [1333, 1495, 1745, 2941, 3048], "bonded_neighbours_Å": {"Pt57": "O66 2.08, 9 Pt at 2.78 to 2.84", "Pt60": "H69 1.64, 9 Pt at 2.76 to 2.85", "Pt61": "9 Pt at 2.74 to 2.84", "C65": "H68 1.10, H67 1.10, O66 1.28", "O66": "C65 1.28, Pt57 2.08", "H69": "Pt60 1.64"}, "bader_charges_e": {"Pt57": 0.21, "Pt60": -0.02, "Pt61": -0.04, "C65": 0.82, "O66": -1.07, "H69": -0.03}, "work_function_eV": 5.25, "dipole_e_Å": 0.33}, {"state": "the path's end", "is": "a minimum", "energy_eV": -0.08, "lengths_Å": {"C65–H69": 3.25, "H69–Pt60": 1.54, "O66–Pt57": 2.22, "O66–Pt60": 3.62, "O66–Pt61": 3.66}, "stiff_vibrations_per_cm": [1482, 1691, 2301, 2907, 3036], "bonded_neighbours_Å": {"Pt57": "O66 2.22, 9 Pt at 2.79 to 2.82", "Pt60": "H69 1.54, 9 Pt at 2.76 to 2.86", "Pt61": "9 Pt at 2.75 to 2.81", "C65": "H67 1.10, H68 1.10, O66 1.22", "O66": "C65 1.22, Pt57 2.22", "H69": "Pt60 1.54"}, "bader_charges_e": {"Pt57": 0.13, "Pt60": -0.03, "Pt61": -0.05, "C65": 1.01, "O66": -1.1, "H69": 0.01}, "work_function_eV": 4.84, "dipole_e_Å": 0.57}]}, "structures": {"about": "Positions in Å of the reacting groups and the atoms that hold them, with the vacuum along +z. The slab is periodic in its plane, so two bonded atoms may be printed a cell apart. The minima and saddles are r²SCAN+rVV10's.", "the path's start": "Pt57 5.55 6.42 12.89; Pt60 6.96 3.99 12.78; Pt61 8.36 6.42 12.78; C65 5.56 5.24 15.52; O66 5.56 6.46 14.86; H67 5.57 5.45 16.59; H68 4.67 4.63 15.28; H69 6.46 4.63 15.27", "the saddle": "Pt57 5.54 6.43 12.87; Pt60 6.96 3.99 12.88; Pt61 8.38 6.43 12.76; C65 5.97 5.04 15.35; O66 5.91 6.24 14.90; H67 6.60 4.89 16.23; H68 5.13 4.36 15.21; H69 6.95 4.20 14.50", "the path's end": "Pt57 5.57 6.42 12.85; Pt60 6.97 3.99 12.92; Pt61 8.37 6.42 12.79; C65 4.74 5.84 15.74; O66 5.51 6.51 15.07; H67 4.76 5.95 16.83; H68 4.04 5.14 15.27; H69 7.03 3.92 14.46"}, "notes_on_the_results": {"doubts": ["The program warned of the electronic state or energy of the lowest product (unconfirmed nonmagnetic state).", "The program warned of the electronic state or energy of the surface before the step (unconfirmed nonmagnetic state).", "The program warned of the electronic state or energy of the path's start (unconfirmed nonmagnetic state).", "The program warned of the electronic state or energy of the saddle (unconfirmed nonmagnetic state).", "The program warned of the electronic state or energy of the path's end (unconfirmed nonmagnetic state)."]}, "run_times": ["search for the lowest product with the learned potential PET-MAD and D3(BJ), 2 runs (69 to 70 atoms): 193 to 639 s each on 16 vCPUs (AMD EPYC).", "first guesses at the step's saddles with the learned potential PET-MAD and D3(BJ), 2 runs (69 to 70 atoms): 256 to 306 s each on 16 vCPUs (AMD EPYC).", "relaxations with a learned potential, and not DFT, 2 runs (69 atoms): 12 to 24 s each on one shared H100.", "checks of the proposed structures with the learned potential PET-MAD and D3(BJ), 3 runs (69 to 70 atoms): 15 to 48 s each on 8 vCPUs (AMD EPYC, Intel Xeon).", "r²SCAN+rVV10 relaxation in our DFT code, with the learned potential PET-MAD choosing the steps, 10 runs (64 to 69 atoms): 132 to 366 s each on 16 vCPUs (AMD EPYC, Intel Xeon).", "r²SCAN+rVV10 single point in our DFT code, with a search for lower electronic states, 13 runs (64 to 69 atoms): 1,340 to 4,080 s each on 16 vCPUs (AMD EPYC, AMD EPYC 9755, Intel Xeon, Intel Xeon 6975P-C).", "r²SCAN+rVV10 relaxation of a molecule in our DFT code, with the learned potential PET-MAD choosing the steps (6 atoms): 32 s on 8 vCPUs (Intel Xeon).", "r²SCAN+rVV10 single point of a molecule in our DFT code, with a search for lower electronic states (6 atoms): 53 s on 8 vCPUs (Intel Xeon).", "search for the step's paths with the learned potential PET-MAD and D3(BJ) (69 atoms): 3,134 s on 16 vCPUs (AMD EPYC).", "searches for saddles and their ends with a learned potential, and not DFT, 3 runs (69 atoms): 6 to 186 s each on one shared H100.", "turning groups about their bonds, with no energies: 2 s on 4 vCPUs (AMD EPYC).", "r²SCAN+rVV10 search for saddles and their ends in our DFT code, with the learned potential PET-MAD choosing the steps (69 atoms): 13,419 s on 16 vCPUs (Intel Xeon).", "rev-vdW-DF2 single point in our DFT code, with a search for lower electronic states, 2 runs (69 atoms): 340 to 619 s each on 16 vCPUs (AMD EPYC, Intel Xeon).", "RPBE single point in our DFT code, with a search for lower electronic states, 2 runs (69 atoms): 643 to 702 s each on 16 vCPUs (Intel Xeon).", "rev-vdW-DF2 single points on 2 structures in our DFT code, with a search for lower electronic states (69 atoms): 1,976 s on 16 vCPUs (Intel Xeon).", "RPBE single points on 2 structures in our DFT code, with a search for lower electronic states (69 atoms): 968 s on 16 vCPUs (Intel Xeon).", "r²SCAN+rVV10 force constants by finite differences in our DFT code, 3 runs (69 atoms): 1,740 to 3,529 s each on 16 vCPUs (AMD EPYC 9755, Intel Xeon)."]}